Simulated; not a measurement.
{"formula": "CsBr", "space_group": "Pm-3m", "property": "the optical frequencies, with the atoms that move in each", "method": {"name": "lattice dynamics at Γ, starting from the crystal as relaxed in vdW-DF2", "program": "VASP 6.6.1", "run_in": "vdW-DF2", "as_run": ["VASP calculated the vibrations at Γ from displacements in vdW-DF2, for the relaxed crystal."], "in_general": "The harmonic frequencies at the zone centre of the primitive cell are calculated in the ground state's own method and magnetic order, for a metal or an insulator. They leave out the longitudinal shift, anharmonicity and the rest of the zone, so they can't show that a crystal is stable. Against 15 or more crystals' measurements, r²SCAN's and HSE06's highest frequency was typically 2 or 3% off, more if soft. Our DFT code gives the force constants, or VASP the forces on displaced atoms, from which our own scripts take them. The scripts impose the crystal's symmetry and the acoustic sum rule, and find the modes."}, "notes": ["VASP calculated the vibrations at Γ from displacements in vdW-DF2, for the relaxed crystal."], "structure": {"cell": {"a": 4.408}, "sites": [["Cs", "1a", 0, 0, 0], ["Br", "1b", 0.5, 0.5, 0.5]], "relaxed_in": "vdW-DF2", "starting_structure": "a measured one from the Crystallography Open Database"}, "values": {"lowest_optical_vibration_at_Γ_in_cm⁻¹": 68, "highest_vibration_at_Γ_without_the_longitudinal_shift_in_cm⁻¹": 68}, "notes_on_the_results": {"notes": ["Optical vibrations at Γ in cm⁻¹: 68 (×3). Its kinetic energy is 62% Br and 38% Cs. In a polar crystal these are the transverse frequencies.", "Each element's frequency in cm⁻¹, if one of its atoms moved in every primitive cell, all in step, with the other atoms held, as a root mean square over sites and directions: Cs 42 and Br 54. The root mean square of all the frequencies at Γ, with the three acoustic ones as zero, is 48 cm⁻¹."]}, "run_times": {"this_calculation": ["VASP, vdW-DF2 forces in one displaced cell for Γ phonons, 2 runs (2 atoms, 5×5×5 k-mesh): 24 to 30 s each on 16 vCPUs (AMD EPYC)."]}}